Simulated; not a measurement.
{"material": "amorphous SiO₂/largely crystalline HfO₂ with an oxide layer of Pr, at 10.9×10¹⁴ cations/cm²", "family": "thinner and thicker dipole layers between amorphous silica and largely crystalline hafnia", "design": {"dopant": "Pr", "codopant": null, "share": 50, "cations": 12}, "added_cations_1e14_per_cm2": {"Pr": 10.88}, "method": "Learned potentials made this structure. NEP89 quenched the two films, and PET-MAD relaxed them, and then, with every mass set to 25 u, melted the middle of the stack at 5000 K, held it at 3200 K for 4.5 ps, cooled it to 1400 K in 9 ps and then to 100 K, and relaxed it. r²SCAN in our DFT code at 500 eV (PAW, Γ point, dipole correction) then relaxed it for up to 12 steps, towards 0.12 eV/Å. Atoms tagged 0 stayed where the potentials put them, and those tagged 2 moved as one body. The undoped stacks' and crystalline oxides' values were calculated beforehand in our DFT code, with the same PAW files. A threshold shift is the vacuum step of a blank, which is the same stack with a layer of HfO₂, less this stack's. The learned potential is poor for open 4f shells, so it melted La in place of Pr, and only the DFT relaxation tells the two apart. There Pr is trivalent, with its 4f electrons held in the core, so their levels are left out of the gap. The blank's layer has as many cations as this one. What HSE06 adds to the blank is taken from a blank with eight. No cell was tested for whether bonds still join the silica to the hafnia.", "check_against_measurements": "At this dose the method failed its check. With La, Al and Y, mean shifts from the blank were 0.37 V off, where predicting no shift gives 0.29, though the three came out in the measured order. From the stack with no layer, which wasn't the check's zero, they were 0.20 V off. The measured values were interpolated or scaled from other doses, and the other elements and quantities are unchecked at this one. No measured shift was compared for Pr.", "limits": "There is no silicon channel, gate metal or fixed charge, and the layer was put at the interface by hand. The potentials have no explicit long-range electrostatics. PET-MAD's energies favour large dipoles more than r²SCAN's do, so it probably exaggerates differences between layers. The slab's free faces can set its gap. The melt's height is fixed by an assumed volume for each oxide, which the added thickness mostly repeats.", "note": "This is one small glass. Its step scatters from glass to glass by 0.6 to 1.2 V, depending on the layer, so only the mean of many is a prediction. A state's shares are as our DFT code divides it among the atoms, and another division would give other shares.", "caution": "Some of these results are doubtful; see the notes after them.", "zero_of_the_shifts": "The blank only adds HfO₂ to HfO₂, which should shift nothing, yet its vacuum step lies 0.41 ± 0.05 V from that of the stack with no layer, for an unknown cause. So the zero of these shifts is unsure by about that much, and those from the blank were mostly more negative than the measured ones.", "threshold_shift_of_all_cells_V": {"mean": -0.858, "standard_error": 0.08, "cells": 127, "mean_from_the_stack_with_no_layer": -0.445}, "r2SCAN": {"vacuum_step_hafnia_less_silica_eV": -0.421, "slab_gap_eV": 3.758, "highest_filled_state_shares": {"Si": 0.0, "O": 0.95, "Hf": 0.05, "Pr": 0.0}, "lowest_empty_state_shares": {"Si": 0.04, "O": 0.47, "Hf": 0.03, "Pr": 0.46}, "threshold_shift_V": -0.943, "largest_force_left_eV_per_angstrom": 0.228, "dopants": {"Pr": {"effective_coordination_number": 5.36, "oxygen_bond_angstrom": 2.399, "share_of_its_oxygens_on_Si": 0.3, "share_of_its_oxygens_on_Hf": 0.55}}, "Si_O_Si_bridges": 43, "oxygens_on_one_Si": 10, "O_O_bonds": 0}, "structure_from_the_learned_potentials": {"cell_angstrom": [10.5, 10.5, 31.0], "elements": "Si O O O O Si Si O O O Si O Si O O Si Si O Si Si O O O O O O O Si O O Si O O O O O O O Si O Si Si O O Si O Si O O O O Si O O O O Si O O O Si O O Si O O Si O O Si Si Si O O O O Hf O O Hf Hf O O O O O Hf O O O O O Hf O O O Hf O O O O O O Hf O O Hf Hf Hf O O O O O Hf O O Hf Hf Hf O O Hf O O Hf O O O O Hf Hf O O Hf O Hf O Hf Hf O Hf Hf O Pr Pr O Pr Pr O O Pr Pr Pr Pr O Pr O O O O O O O Pr O O Pr O O O Pr O O", "tags": "111110100100100011010101010011010011110010011010100100100001111001011011112111211211121112121122212211112122121221111112222221212122112222122222111111111111111111111111111111", "positions_angstrom": [[6.483, 3.552, 12.065], [7.205, 3.646, 10.561], [1.611, 9.281, 12.081], [5.529, 2.182, 11.907], [10.114, 3.26, 16.969], [1.683, 9.349, 5.889], [9.231, 6.73, 9.602], [3.358, 4.165, 8.485], [4.925, 0.256, 5.647], [9.785, 5.756, 10.836], [9.61, 0.079, 6.074], [5.833, 0.377, 8.114], [1.506, 2.509, 12.672], [0.012, 7.313, 8.766], [5.95, 8.423, 5.318], [5.747, 9.278, 8.384], [8.299, 2.608, 9.939], [9.802, 3.249, 10.083], [7.364, 8.308, 6.162], [4.039, 1.806, 11.407], [2.105, 6.207, 7.733], [1.536, 7.751, 19.254], [8.967, 1.576, 5.896], [8.484, 0.653, 13.298], [4.511, 8.769, 7.438], [8.381, 7.776, 10.431], [7.072, 8.589, 7.745], [4.584, 9.181, 5.844], [8.108, 1.224, 10.735], [7.18, 9.43, 11.89], [1.116, 0.447, 8.194], [0.585, 3.841, 12.264], [8.209, 4.13, 6.586], [3.106, 8.949, 5.166], [10.196, 8.753, 14.582], [5.598, 3.66, 15.556], [3.061, 2.825, 12.3], [5.212, 8.843, 9.828], [8.014, 2.541, 6.818], [8.266, 6.064, 8.486], [7.37, 7.808, 11.71], [0.682, 6.831, 7.361], [0.907, 7.991, 6.283], [9.73, 9.832, 11.388], [4.642, 7.587, 10.717], [1.533, 2.036, 8.179], [8.339, 0.073, 11.826], [8.243, 2.182, 8.39], [1.52, 4.881, 10.02], [2.145, 10.183, 7.201], [6.48, 2.259, 6.41], [0.742, 10.314, 11.207], [10.131, 0.107, 7.631], [10.202, 5.732, 6.705], [6.041, 6.983, 11.272], [7.892, 6.78, 5.992], [8.597, 5.654, 6.936], [3.987, 2.076, 7.219], [8.492, 9.428, 5.754], [7.661, 3.41, 13.172], [0.186, 4.396, 10.768], [3.691, 6.507, 9.897], [5.535, 4.707, 12.643], [5.31, 1.259, 6.851], [0.48, 10.253, 5.195], [3.632, 1.979, 9.853], [3.064, 2.584, 8.418], [1.232, 10.338, 9.677], [3.929, 8.203, 12.038], [2.675, 5.5, 9.052], [3.138, 9.479, 12.672], [9.565, 4.751, 16.635], [0.469, 0.543, 18.208], [7.611, 7.412, 16.194], [1.97, 9.285, 24.02], [8.856, 0.122, 19.979], [1.926, 6.407, 17.545], [9.436, 8.243, 20.699], [8.968, 9.285, 24.018], [7.434, 9.147, 20.491], [3.397, 8.605, 19.412], [3.72, 8.959, 25.833], [6.472, 2.867, 18.82], [3.841, 2.287, 17.366], [3.783, 0.175, 22.253], [1.965, 1.312, 23.818], [7.335, 4.047, 20.263], [7.283, 5.196, 22.115], [3.918, 5.22, 22.214], [5.469, 4.033, 24.018], [9.05, 2.796, 20.156], [8.97, 4.037, 24.022], [5.458, 6.379, 21.62], [4.187, 1.929, 20.324], [3.718, 1.266, 25.773], [0.218, 6.518, 25.783], [3.72, 10.398, 24.302], [8.541, 5.722, 19.807], [7.219, 6.517, 25.778], [1.97, 4.037, 24.017], [2.03, 10.064, 20.21], [7.053, 8.124, 18.865], [4.4, 7.887, 20.903], [5.476, 1.183, 21.677], [0.222, 3.707, 25.832], [7.314, 0.057, 22.172], [5.468, 7.812, 25.408], [0.218, 10.4, 24.303], [8.44, 7.054, 17.966], [7.218, 3.707, 25.834], [2.055, 8.005, 16.335], [0.218, 8.96, 25.832], [8.966, 1.313, 23.822], [6.996, 2.552, 21.661], [5.088, 1.191, 18.557], [10.38, 5.958, 17.357], [5.948, 0.012, 20.048], [8.844, 1.421, 21.623], [8.892, 6.525, 21.661], [8.968, 7.813, 25.409], [8.97, 6.564, 23.824], [3.72, 6.517, 25.78], [5.468, 2.561, 25.408], [5.466, 1.312, 23.822], [0.218, 1.267, 25.775], [2.048, 1.013, 21.608], [7.217, 8.958, 25.833], [0.153, 0.439, 22.076], [5.466, 6.56, 23.825], [1.562, 2.683, 20.707], [8.969, 2.562, 25.408], [1.968, 7.814, 25.412], [10.481, 5.393, 22.149], [7.103, 7.704, 21.794], [0.219, 5.152, 24.309], [5.47, 9.283, 24.016], [3.72, 5.15, 24.307], [7.22, 1.266, 25.779], [0.159, 9.401, 19.454], [7.219, 5.149, 24.307], [1.968, 6.564, 23.828], [1.969, 2.562, 25.404], [7.22, 10.4, 24.305], [3.719, 3.708, 25.832], [3.539, 4.991, 14.09], [5.04, 1.496, 15.227], [5.69, 5.259, 19.932], [1.687, 2.653, 18.317], [8.556, 1.551, 18.002], [0.905, 1.33, 11.757], [6.415, 0.874, 17.049], [7.969, 9.414, 15.029], [0.022, 6.862, 13.481], [1.967, 5.006, 21.165], [4.444, 8.402, 16.017], [2.746, 5.007, 16.36], [0.953, 9.937, 15.912], [2.289, 4.815, 18.921], [7.972, 7.222, 13.08], [2.048, 6.317, 13.319], [9.254, 0.732, 15.906], [9.749, 8.619, 17.842], [1.325, 2.227, 14.225], [5.764, 9.925, 14.817], [4.852, 4.675, 17.622], [3.737, 0.32, 11.938], [3.868, 7.078, 18.098], [9.419, 2.468, 14.42], [9.561, 4.944, 15.002], [5.006, 6.358, 15.277], [3.054, 9.694, 14.258], [7.023, 5.471, 14.673], [8.03, 4.978, 17.145], [4.012, 9.967, 18.038]]}, "structure_after_r2SCAN": {"cell_angstrom": [10.5, 10.5, 31.0], "elements": "Si O O O O Si Si O O O Si O Si O O Si Si O Si Si O O O O O O O Si O O Si O O O O O O O Si O Si Si O O Si O Si O O O O Si O O O O Si O O O Si O O Si O O Si O O Si Si Si O O O O Hf O O Hf Hf O O O O O Hf O O O O O Hf O O O Hf O O O O O O Hf O O Hf Hf Hf O O O O O Hf O O Hf Hf Hf O O Hf O O Hf O O O O Hf Hf O O Hf O Hf O Hf Hf O Hf Hf O Pr Pr O Pr Pr O O Pr Pr Pr Pr O Pr O O O O O O O Pr O O Pr O O O Pr O O", "tags": "111110100100100011010101010011010011110010011010100100100001111001011011112111211211121112121122212211112122121221111112222221212122112222122222111111111111111111111111111111", "positions_angstrom": [[6.381, 3.616, 11.892], [7.024, 3.654, 10.363], [1.554, 9.259, 11.982], [5.49, 2.176, 11.923], [10.029, 3.407, 16.777], [1.683, 9.349, 5.889], [9.232, 6.744, 9.599], [3.358, 4.165, 8.485], [4.925, 0.256, 5.647], [9.764, 5.788, 10.832], [9.61, 0.079, 6.074], [5.833, 0.377, 8.114], [1.452, 2.437, 12.652], [0.012, 7.313, 8.766], [5.95, 8.423, 5.318], [5.747, 9.278, 8.384], [8.232, 2.649, 9.92], [9.716, 3.309, 10.128], [7.364, 8.308, 6.162], [4.013, 1.794, 11.388], [2.105, 6.207, 7.733], [1.353, 7.969, 18.643], [8.967, 1.576, 5.896], [8.128, 0.783, 13.292], [4.511, 8.769, 7.438], [8.372, 7.86, 10.313], [7.072, 8.589, 7.745], [4.584, 9.181, 5.844], [8.006, 1.285, 10.728], [7.111, 9.436, 11.814], [1.116, 0.447, 8.194], [0.572, 3.789, 12.266], [8.209, 4.13, 6.586], [3.106, 8.949, 5.166], [10.003, 9.169, 14.289], [5.692, 3.653, 15.217], [3.041, 2.739, 12.383], [5.187, 8.844, 9.815], [8.014, 2.541, 6.818], [8.266, 6.064, 8.486], [7.419, 7.846, 11.63], [0.682, 6.831, 7.361], [0.907, 7.991, 6.283], [9.626, 9.954, 11.431], [4.649, 7.585, 10.715], [1.533, 2.036, 8.179], [8.197, 0.139, 11.839], [8.243, 2.182, 8.39], [1.503, 4.856, 10.005], [2.145, 10.183, 7.201], [6.48, 2.259, 6.41], [0.65, 10.302, 11.164], [10.131, 0.107, 7.631], [10.202, 5.732, 6.705], [6.06, 7.011, 11.264], [7.892, 6.78, 5.992], [8.597, 5.654, 6.936], [3.987, 2.076, 7.219], [8.492, 9.428, 5.754], [7.634, 3.606, 12.906], [0.16, 4.436, 10.796], [3.698, 6.5, 9.895], [5.362, 4.735, 12.405], [5.31, 1.259, 6.851], [0.48, 10.253, 5.195], [3.618, 2.015, 9.855], [3.064, 2.584, 8.418], [1.175, 10.284, 9.646], [3.908, 8.196, 12.035], [2.675, 5.5, 9.052], [3.067, 9.493, 12.545], [9.372, 4.839, 16.419], [0.428, 0.71, 17.931], [7.698, 7.395, 15.829], [1.802, 9.393, 23.629], [8.677, 0.255, 19.61], [1.798, 6.43, 17.187], [9.27, 8.327, 20.249], [8.8, 9.393, 23.628], [7.268, 9.249, 20.101], [3.244, 8.704, 18.992], [3.552, 9.067, 25.442], [6.374, 2.923, 18.43], [3.799, 2.279, 16.884], [3.623, 0.302, 21.862], [1.797, 1.42, 23.428], [7.184, 4.153, 19.885], [7.129, 5.291, 21.72], [3.766, 5.3, 21.825], [5.301, 4.141, 23.628], [8.935, 2.951, 19.873], [8.802, 4.145, 23.631], [5.281, 6.458, 21.206], [4.12, 2.041, 19.836], [3.55, 1.374, 25.382], [0.05, 6.626, 25.392], [3.552, 10.506, 23.911], [8.409, 5.829, 19.444], [7.051, 6.625, 25.387], [1.802, 4.145, 23.626], [1.899, 10.057, 19.895], [6.899, 8.266, 18.444], [4.22, 7.939, 20.476], [5.306, 1.275, 21.26], [0.053, 3.815, 25.441], [7.135, 0.154, 21.776], [5.3, 7.921, 25.018], [0.05, 10.508, 23.912], [8.347, 7.181, 17.674], [7.049, 3.815, 25.443], [1.711, 7.823, 15.687], [0.05, 9.069, 25.441], [8.798, 1.421, 23.431], [6.819, 2.644, 21.259], [5.034, 1.245, 18.129], [10.206, 6.116, 16.989], [5.724, 0.03, 19.665], [8.663, 1.531, 21.267], [8.732, 6.638, 21.28], [8.8, 7.921, 25.018], [8.802, 6.672, 23.434], [3.552, 6.625, 25.39], [5.3, 2.669, 25.017], [5.298, 1.42, 23.431], [0.05, 1.375, 25.384], [1.852, 1.031, 21.238], [7.049, 9.066, 25.442], [-0.037, 0.487, 21.69], [5.298, 6.668, 23.434], [1.465, 2.672, 20.291], [8.801, 2.67, 25.017], [1.8, 7.922, 25.022], [10.316, 5.513, 21.779], [6.932, 7.793, 21.374], [0.051, 5.26, 23.919], [5.302, 9.391, 23.626], [3.552, 5.259, 23.916], [7.051, 1.374, 25.388], [0.014, 9.545, 19.071], [7.051, 5.257, 23.916], [1.799, 6.672, 23.437], [1.801, 2.67, 25.014], [7.052, 10.508, 23.914], [3.55, 3.816, 25.442], [3.408, 5.016, 13.838], [5.033, 1.505, 14.823], [5.563, 5.362, 19.505], [1.679, 2.815, 17.857], [8.5, 1.745, 17.749], [0.914, 1.33, 11.64], [6.459, 0.891, 16.695], [7.863, 9.641, 15.176], [0.007, 7.02, 13.885], [1.775, 4.889, 20.885], [4.197, 8.415, 15.633], [2.583, 4.866, 16.107], [0.861, 10.138, 15.658], [1.943, 4.97, 18.654], [8.108, 7.188, 12.912], [1.897, 6.292, 13.028], [9.267, 0.952, 15.734], [9.528, 8.866, 17.43], [1.182, 2.062, 14.176], [5.664, 9.825, 14.592], [4.865, 4.722, 17.15], [3.736, 0.276, 11.792], [3.669, 7.148, 17.674], [9.326, 2.583, 14.192], [9.368, 4.955, 14.782], [4.89, 6.296, 15.131], [2.942, 9.86, 14.108], [6.954, 5.564, 14.334], [7.842, 5.023, 16.933], [3.885, 10.002, 17.572]]}, "notes_on_the_results": {"known_limit": "Where our DFT code holds a lanthanide's 4f shell in the core, it uses pslibrary's PAW files with an added f projector. That projector was set by agreement with VASP, so a repeat in VASP isn't wholly independent. "}, "run_times": ["melt and quench of 2 cells with the learned potential PET-MAD, 64 runs (174 atoms): 2,315 to 6,805 s each on 4 vCPUs (AMD EPYC, Intel Xeon).", "r²SCAN relaxation in our DFT code, 128 runs (174 atoms): 188 to 1,014 s each on 16 vCPUs (AMD EPYC, Intel Xeon).", "HSE06 single point in our DFT code, 4 runs (174 atoms): 614 to 946 s each on 16 vCPUs (AMD EPYC, Intel Xeon)."]}